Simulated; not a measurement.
{"formula": "YMg5Rh", "space_group": "Cmcm", "property": "electric field gradients and quadrupole couplings", "method": {"name": "r²SCAN", "program": "dft", "known_error": "In our tests on 74 crystals, 83 quadrupole couplings of various elements lay typically 10% from the measured ones, and within 25% four times in five, though small ones can be far off."}, "notes": ["The gradients are for atoms at rest. Vzz is the tensor's principal value of largest size. A coupling is the size of eQVzz/h, for the isotope's tabulated quadrupole moment Q (Stone, IAEA, INDC(NDS)-0833, 2021). A site's number counts its element's sites in the structure's order."], "caution": "Some of these results are doubtful; see the notes after them.", "values": {"sites": {"Y": {"Vzz_1e21_V_per_m2": 8.03, "asymmetry": 0.54}, "Mg1": {"Vzz_1e21_V_per_m2": -0.55, "asymmetry": 0.81, "Vzz_axis": "at 89° to its shortest bond (to Mg)", "isotope": "25Mg", "quadrupole_coupling_size_MHz": 2.64, "highest_NQR_line_MHz": 0.721}, "Mg2": {"Vzz_1e21_V_per_m2": -1.28, "asymmetry": 0.11, "Vzz_axis": "towards a neighbouring Rh", "isotope": "25Mg", "quadrupole_coupling_size_MHz": 6.17, "highest_NQR_line_MHz": 1.84}, "Mg3": {"Vzz_1e21_V_per_m2": 0.98, "asymmetry": 0.67, "Vzz_axis": "at 90° to its shortest bond (to Rh)", "isotope": "25Mg", "quadrupole_coupling_size_MHz": 4.69, "highest_NQR_line_MHz": 1.31}, "Rh": {"Vzz_1e21_V_per_m2": 4.74, "asymmetry": 0.99}}}, "structure": {"cell": {"a": 4.267, "b": 10.046, "c": 14.2}, "sites": [["Y", "4c", 0, 0.1132, 0.25], ["Mg", "4a", 0, 0, 0], ["Mg", "8f", 0, 0.2953, 0.5758], ["Mg", "8f", 0, 0.4002, 0.1432], ["Rh", "4c", 0, 0.8197, 0.25]], "relaxed_in": "r²SCAN", "starting_structure": "a guess, made by putting other elements into another crystal's structure, and relaxing or resizing it with learned potentials"}, "ground_state": {"method": "r²SCAN", "program": "dft", "energy_above_hull_meV_per_atom": 0, "magnetic_order": "none"}, "notes_on_the_results": {"notes": ["At Y and Rh, a coarser mesh of k-points may change the gradient by up to a quarter, or by 0.04 × 10²¹ V/m² where it is small.", "Where the asymmetry is near 1, Vzz's sign and axis say little."]}, "run_times": {"this_property": ["r²SCAN single point with electric field gradients, 2 runs (14 atoms): 11 s (324 k-points) and 20 s (768 k-points) on 16 vCPUs (AMD EPYC)."]}}